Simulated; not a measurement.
{"formula": "BaGd2Se4", "space_group": "Pnma", "property": "Bader charges", "method": {"name": "r²SCAN+rVV10, with Bader's analysis of the density", "program": "our DFT code", "known_error": "In our tests on over 100 crystals, our DFT code's and VASP's mean charges of an element differed by 0.01 e in the median, and by about 0.3 e at most, in perchlorates, where our DFT code's match a calculation with all the electrons."}, "notes": ["A Bader charge is not an oxidation state: in a salt it's usually smaller, and in an alloy it also counts how the atoms share the space.", "Our own script averages the atoms' charges, and gives any maximum of the density on a bond between two like atoms of a non-metal or metalloid to those atoms.", "The remaining notes are on the crystal's structure and ground state.", "The gap in r²SCAN+rVV10 is typically 20 to 30% too narrow, by our tests.", "r²SCAN+rVV10 can choose the wrong magnetic order, or give one to a crystal that really has none."], "caution": "The crystal's structure or ground state is in some doubt; see the notes after the results.", "structure": {"cell": {"a": 12.75, "b": 4.224, "c": 15.203}, "sites": [["Ba", "4c", 0.2423, 0.25, 0.1632], ["Gd", "4c", 0.0682, 0.25, 0.3917], ["Gd", "4c", 0.0786, 0.25, 0.8993], ["Se", "4c", 0.0838, 0.25, 0.5786], ["Se", "4c", 0.2921, 0.25, 0.8326], ["Se", "4c", 0.3713, 0.25, 0.5245], ["Se", "4c", 0.4782, 0.25, 0.283]], "relaxed_in": "r²SCAN+rVV10", "starting_structure": "a calculated one from the Materials Project"}, "values": {"mean_charges_e": {"Ba": 1.46, "Gd": 1.87, "Se": -1.3}, "mean_basin_volumes_Å3": {"Ba": 26.9, "Gd": 17.6, "Se": 35.6}}, "ground_state": {"method": "r²SCAN+rVV10", "program": "our DFT code", "energy_above_hull_meV_per_atom": 0, "magnetic_order": "ferrimagnetic", "kind_of_order_is_decided_in_this_method": false}, "notes_on_the_results": {"notes": ["The remaining notes are on the crystal's structure and ground state.", "The magnetic order is undecided, since the lowest states are too close to rank with confidence.", "The gap depends on the order: in r²SCAN+rVV10 and on the same k-points, another state, with opposed spins and no net moment, has a gap that is 0.09 eV wider."]}, "run_times": {"this_property": ["Our DFT code, r²SCAN+rVV10 single point with Bader charges (28 atoms, 72 k-points, spin-polarised): 6.2 min on 16 vCPUs (AMD EPYC)."]}}